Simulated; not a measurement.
{"formula": "(NH4)2V3O8", "space_group": "P4bm", "property": "band gap", "method": {"name": "HSE06, without phonons or spin–orbit coupling", "program": "dft", "known_error": "In our tests on seven magnetic oxides of Ti or V, HSE06's gap was 0.9 to 2.2 eV wider than the measured one."}, "notes": ["Excitations within a partly filled d shell can absorb light far below this gap.", "The remaining notes are on the crystal's structure and ground state.", "r²SCAN+U+rVV10 can choose the wrong magnetic order, or give one to a crystal that really has none.", "A U can give moments to a compound with one d electron that really has none, as it does the metal SrVO₃, and VO₂, whose ions really pair."], "caution": "The crystal's structure or ground state is in some doubt; see the notes after the results.", "structure": {"cell": {"a": 8.867, "c": 5.445}, "sites": [["N", "4c", 0.1734, 0.6734, 0], ["H", "4c", 0.107, 0.607, 0.1087], ["H", "4c", 0.2436, 0.7436, 0.1008], ["H", "8d", 0.1065, 0.7394, 0.8905], ["V", "2a", 0, 0, 0.5357], ["V", "4c", 0.3674, 0.8674, 0.5387], ["O", "2a", 0, 0, 0.2427], ["O", "2b", 0.5, 0, 0.6577], ["O", "4c", 0.3724, 0.8724, 0.2378], ["O", "8d", 0.0818, 0.1934, 0.6467]], "relaxed_in": "r²SCAN+U+rVV10 (U = 1 eV on V)", "starting_structure": "a measured one from the Crystallography Open Database"}, "values": {"band_gap_eV": 2.94, "gap_type": "direct", "valence_top_at": "Γ", "conduction_bottom_at": "Γ", "least_direct_gap_eV": 2.94, "sizes_of_the_largest_moments_within_atomic_spheres_μB": {"V": 0.68}}, "ground_state": {"method": "r²SCAN+U+rVV10", "program": "dft", "energy_above_hull_meV_per_atom": 35, "band_gap_eV": 1.65, "magnetic_order": "ferromagnetic", "kind_of_order_is_decided_in_this_method": false}, "notes_on_the_results": {"notes": ["Both edges belong to the majority spin.", "The remaining notes are on the crystal's structure and ground state.", "The magnetic order is undecided, since the lowest states are too close to rank with confidence."]}, "run_times": {"this_property": ["HSE06 single point with band energies (42 atoms, 16 k-points, bands at 2 k-points, spin-polarised): 64 s on 16 vCPUs (AMD EPYC)."]}}